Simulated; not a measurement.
{"formula": "FeC9O4N2H4", "space_group": "P2_1/c", "property": "a calculation that gave no result", "of": {"calculation": "magnetocrystalline anisotropy", "settings": {"functional": "r2SCAN", "self-consistent": false}}, "method": {"name": "magnetocrystalline anisotropy, for the crystal as relaxed in r²SCAN+rVV10", "program": "dft"}, "notes": ["The remaining notes are on the crystal's structure and ground state.", "Without a U, the gap in r²SCAN+rVV10 of a compound with moments on an open d shell can be several times too narrow.", "r²SCAN+rVV10 can choose the wrong magnetic order, or give one to a crystal that really has none."], "structure": {"cell": {"a": 9.969, "b": 5.958, "c": 15.382, "beta": 121.98}, "sites": [["Fe", "4e", 0.0743, 0.2196, 0.3287], ["C", "4e", 0.1359, 0.5979, 0.4716], ["C", "4e", 0.1861, 0.0605, 0.7029], ["C", "4e", 0.2514, 0.6292, 0.8068], ["C", "4e", 0.3486, 0.0054, 0.79], ["C", "4e", 0.354, 0.0898, 0.0413], ["C", "4e", 0.378, 0.6984, 0.3444], ["C", "4e", 0.3839, 0.61, 0.5979], ["C", "4e", 0.4684, 0.1605, 0.8169], ["C", "4e", 0.4732, 0.2472, 0.0711], ["O", "4e", 0.0729, 0.0651, 0.7228], ["O", "4e", 0.1414, 0.6308, 0.713], ["O", "4e", 0.1618, 0.1034, 0.6175], ["O", "4e", 0.261, 0.0138, 0.3706], ["N", "4e", 0.1965, 0.0915, 0.9618], ["N", "4e", 0.2429, 0.7237, 0.5507], ["H", "4e", 0.0145, 0.6501, 0.4228], ["H", "4e", 0.2194, 0.6257, 0.0726], ["H", "4e", 0.4458, 0.1848, 0.2741], ["H", "4e", 0.45, 0.0951, 0.5309]], "relaxed_in": "r²SCAN+rVV10", "starting_structure": "a measured one from the Crystallography Open Database"}, "ground_state": {"method": "r²SCAN+rVV10", "program": "dft", "energy_above_hull_meV_per_atom": 190, "magnetic_order": "antiferromagnetic"}, "notes_on_the_results": {"notes": ["The anisotropy is not settled, since the spins' response to spin–orbit coupling comes out unstable. An unstable response may be the method's fault, or the calculated collinear order may be no minimum."]}, "run_times": {"this_calculation": ["r²SCAN single point with force-theorem magnetic anisotropy, stopped by an error, 3 runs (80 atoms, 18 k-points, spin-polarised): 11 to 14 min each on 16 vCPUs (Intel Xeon), summing to 39 min."]}}